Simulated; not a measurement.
{"property": "capture of carriers at a defect's level", "host": "β-Si₃N₄", "formula": "Si3N4", "space_group": "P6_3/m", "defect": "an interstitial Ir", "symbol": "Ir_i", "level": "(-1/-2)", "series": ["Capture at the levels of Ir_i in β-Si₃N₄", "Capture at the (-1/-2) level of Ir_i in β-Si₃N₄, alone and with a neighbouring defect", "Capture at the (-1/-2) level of interstitials in β-Si₃N₄", "Capture at the (-1/-2) level of interstitial Ir, in several hosts"], "method": "Every value is calculated by DFT, and not measured, in our plane-wave PAW DFT code. Each is under its method's name: the screened hybrid HSE06; DD-r²SCAN, which is r²SCAN with a share of 1/ε∞ = 0.248 of unscreened exact exchange; the middle-range hybrid HISS; or plain r²SCAN, whose gap is too narrow. The cell has 168 sites, on r²SCAN's lattice, with one mean-value k-point and smooth cutoffs centred on 480 eV (HSE06 and HISS) and 570 eV (DD-r²SCAN and r²SCAN). Each charge's start came from a search of many sites, shapes and spins in r²SCAN and HSE06. HSE06 relaxed those starts. To find two states that a downhill path joins, one charge's structure is then given the other charge and relaxed. Each method relaxed both states at those spins, and followed each along the line through the minima, with closed shells kept unpolarised. Lower electronic states were searched for at both minima's structures, and not at the other points. The points take a looser SCF tolerance than the default, which moved a test's energy by under 0.2 meV. Where the carrier leaves its orbital on the defect, the difference of the two curves is extended as a straight line. Levels have Kumagai and Oba's correction (Phys. Rev. B 89, 195205), and count from that method's own band edges. The ions beyond the cell are added, as a second vibration that a point charge displaces, to the relaxation energies, Huang–Rhys factors, light, barriers and cross-sections. Cross-sections follow Alkauskas, Yan and Van de Walle (Phys. Rev. B 90, 075202), on each method's anharmonic curves. All take HSE06's electron–phonon coupling with the bands within 26 meV of the edge, uncorrected for the cell's charge, and a point charge's Sommerfeld factor at HSE06's harmonic mean mass. That analysis is by our own code. There is no spin–orbit coupling, dispersion term, vibrational entropy or narrowing of the gap by vibrations.", "lab_check": {"result": "This kind missed most of the marks that were set before it was compared with measurements. Only its levels passed. The figures are HSE06's, mostly for Si, Ge and GaN, and no gate oxide or silicon nitride was checked.", "levels": "Passed in HSE06 and DD-r²SCAN, and missed in the other two. 55 of 57 were found, and missed by 0.13 eV on average (10% of the gap), and by up to 0.67. DD-r²SCAN's missed by 0.13, HISS's by 0.18 and r²SCAN's by 0.28. Differences within a host missed by 0.14 eV, which is 90% of their mean size, though those over 0.2 eV had the right sign in 93% of pairs. The only three in oxides (Ga₂O₃ and ZnO) were all about 0.4 eV too shallow (34 to 71% of their depth). HSE06's gaps of GaN and AlN are 8% too narrow, and the other hybrids' 5 to 16% too wide. Oxides' gaps may be further off.", "relaxation_energies": "Missed. 20 were too large by 0.17 eV on average (53% of the measured mean), as an offset and not a factor, and the other hybrids' were larger still. In GaN about 0.07 eV of that comes from how the measured ones are defined. Changes within a host were good to 28%, and those over 0.1 eV had the right sign in 96% of pairs. Ten phonon energies were 37% too low, largely as they leave out the ions beyond the cell.", "light": "Missed. All 16 energies were too low, by 0.45 eV on average (17%; DD-r²SCAN's missed by 12% and HISS's by 11%) and by up to 1.3 in ZnO, though changes over 0.2 eV within a host all had the right sign. Ten widths in GaN were within 11% on average, but their order was unreliable.", "cross_sections": "Missed badly. 30 of 44 got a value. The 16 that release under three times their relaxation energy were off by a median factor of 10, and by up to 10⁵. The other 14 were off by a median factor of about 6,000, and by up to 10¹⁰ or more, nearly all too low, as were all 7 at attractive centres.", "barriers": "Missed. The cross-sections' own had a value for only 11, which missed by 0.02 eV on average, or as much as their size. Of the 16 classical barriers on the curves, 8 were under 0.1 eV, and the rest were 0.12 to 2.3 eV. So a high barrier or a small cross-section here doesn't show that the real capture is slow."}, "known_error": "A random sample, of 69 levels of 25 defects, was repeated in HSE06 in a cell about twice as large, at one k-point. In gaps over 2 eV the levels moved by 0.3% of the gap on average, the relaxation energies by 1.5% of their mean and the barriers by 5% of theirs. In narrower gaps those were 1.3%, 7% and 27%, the last mostly in a few cases. Cross-sections typically moved under twofold, but at worst by over 10⁵ (in Ge). By the later, fuller set of those repeats, about one in nine distances between the minima, and one in seven Huang–Rhys factors, moved by 10% or more. Searching 26 crossings in all coordinates changed their barriers by about 20% of their mean, and lowered 5 by over 0.1 eV. In a small cell, VASP's HSE06 repeated 172 sums of the two relaxation energies to 0.3% of their mean in the wider gaps, and to 0.5% in the narrower. In one more it ended in another electronic state, and was 55% higher. A barrier that rests on an extended curve is rough. Searching 47 defects again, with three times the random moves, found a state that was over 0.1 eV lower at 5 of their 154 stable charges (3%), all in oxides.", "definitions": "Q is the mass-weighted distance along the straight line from the higher charge's minimum (x = 0) to the lower's (x = 1). A charge's relaxation energy is its energy at the other's structure above its own minimum. Its phonon energy is from the cell's curvature along Q about that minimum, and its Huang–Rhys factor counts the phonons in its relaxation. A barrier on the curves is the least classical energy at which the two states meet, with the carrier at its band's edge. Tunnelling or a crossing off the line can make a real activation energy far lower, and a repulsive centre's field adds to it. Marcus's is (released − λ)²/4λ, for the mean relaxation energy λ, where the two are within twofold. A capture is inverted if it releases more than the final charge's relaxation energy. Light's energies are vertical ones, between the level and that band's edge. They're given where they lie in the gap and both charges keep the carrier on the defect, and don't show that it glows. A width is at half height, for a Gaussian. It takes one vibration along the line for all those in the cell, and so is narrower than they would give wherever soft and stiff ones both take part. A cross-section is for direct capture by many phonons alone, into one final structure, and is the coefficient over √(3kT/m), with the density-of-states mass. It leaves out capture through excited or hydrogen-like states, other vibrations, Auger capture and light, so a real one can be far larger. The carrier is taken to be in its band, though many oxides trap holes by themselves. A host's atom between the sites, with an empty site beside it, has sometimes just swung aside by about 1 Å, with its bonds whole. A small v is a vacancy.", "notes_with_values_in_HSE06_unless_they_name_another_method": ["Some of these results are doubtful; see the notes after them."], "band_gap_eV": {"HSE06": 5.77, "DD-r²SCAN": 6.95, "HISS": 6.62, "r²SCAN": 4.99}, "level_above_valence_band_eV": {"HSE06": 4.95, "DD-r²SCAN": 5.62, "HISS": 5.73, "r²SCAN": 4.17}, "distance_between_the_minima_u½Å": {"HSE06": 9.06, "DD-r²SCAN": 9.26, "HISS": 8.85, "r²SCAN": 9.28}, "longest_move_of_an_atom_Å": {"HSE06": 0.55, "DD-r²SCAN": 0.56, "HISS": 0.54, "r²SCAN": 0.56}, "part_of_each_relaxation_energy_from_ions_beyond_the_cell_eV": 0.21, "states": [{"charge": -1, "net_spin_μB": 0, "structure_in_HSE06": "One Ir lies between the sites, with 2 N at 2.13 to 2.25 Å and 4 Si at 2.28 to 2.73 Å.", "relaxation_energy_eV": {"HSE06": 1.5, "DD-r²SCAN": 1.63, "HISS": 1.63, "r²SCAN": 1.54}, "phonon_energy_meV": {"HSE06": 19, "DD-r²SCAN": 19, "HISS": 19, "r²SCAN": 20}, "Huang_Rhys_factor": {"HSE06": 70.0, "DD-r²SCAN": 75.0, "HISS": 78.0, "r²SCAN": 70.0}}, {"charge": -2, "net_spin_μB": 1, "structure_in_HSE06": "One Ir lies between the sites, with 3 Si at 2.45 Å and 9 N at 2.57 to 2.98 Å. Only an atom's twelve nearest neighbours are counted, and others may be as near as the last.", "relaxation_is_a_rough_one_from_an_extended_curve_in": "HSE06, HISS and r²SCAN", "relaxation_energy_eV": {"HSE06": 1.64, "DD-r²SCAN": 1.6, "HISS": 1.72, "r²SCAN": 1.62}, "phonon_energy_meV": {"HSE06": 19, "DD-r²SCAN": 19, "HISS": 19, "r²SCAN": 20}, "Huang_Rhys_factor": {"HSE06": 76.0, "DD-r²SCAN": 73.0, "HISS": 81.0, "r²SCAN": 74.0}}], "electron_capture": {"reaction": "Ir_i(-1) + e⁻ → Ir_i(-2)", "centre": "repulsive", "energy_released_eV": {"HSE06": 0.81, "DD-r²SCAN": 1.33, "HISS": 0.89, "r²SCAN": 0.82}, "barrier_rests_on_an_extended_curve_in": "DD-r²SCAN", "barrier_on_the_curves_eV": {"HSE06": 0.17, "DD-r²SCAN": 0.04, "HISS": 0.15, "r²SCAN": 0.16}, "Marcus's_barrier_eV": {"HSE06": 0.09, "DD-r²SCAN": 0.01, "HISS": 0.09, "r²SCAN": 0.09}, "absorbed_light_that_frees_the_carrier_eV": {"HSE06": 2.32, "DD-r²SCAN": 2.96, "HISS": 2.52, "r²SCAN": 2.36}, "doubts_on_the_cross_section": "The coupling along the line is very weak, as it is where symmetry forbids it, so other vibrations, or a band just past the edge, may carry the capture.", "direct_multiphonon_cross_section_at_300_K_cm²": {"HSE06": 5.8e-22, "DD-r²SCAN": 8.6e-20, "HISS": 1e-21, "r²SCAN": 9.2e-22}, "its_range_among_the_hybrids_in_decades": 2.2, "in_HSE06": {"coupling_eV_per_u½Å": 0.0009, "coupling_taken_at": "Ir_i(-2)", "Sommerfeld_factor_at_300_K": 0.0019, "coefficient_at_300_K_cm³_per_s": 8e-15, "cross_section_cm²": {"150 K": 1.4e-24, "450 K": 6.3e-21}, "its_activation_energy_near_300_K_eV": 0.18}}, "hole_capture": {"reaction": "Ir_i(-2) + h⁺ → Ir_i(-1)", "centre": "attractive", "energy_released_eV": {"HSE06": 4.95, "DD-r²SCAN": 5.62, "HISS": 5.73, "r²SCAN": 4.17}, "barrier_on_the_curves_eV": {"HSE06": "over 2.5", "DD-r²SCAN": "over 2.5", "HISS": "over 2.5", "r²SCAN": "over 2.5"}, "Marcus's_barrier_eV": {"HSE06": 1.82, "DD-r²SCAN": 2.49, "HISS": 2.46, "r²SCAN": 1.06}, "emitted_light_eV": {"HSE06": 3.45, "DD-r²SCAN": 3.99, "HISS": 4.1, "r²SCAN": 2.63}, "its_width_at_0_K_eV": {"HSE06": 0.43, "DD-r²SCAN": 0.43, "HISS": 0.44, "r²SCAN": 0.42}, "doubts_on_the_cross_section": "In HSE06 the capture releases over three times its relaxation energy, where one vibration gives far too little, and other routes usually take over. An attractive centre often captures much faster through its hydrogen-like states.", "direct_multiphonon_cross_section_at_300_K_cm²": {"HSE06": "under 1e-24", "DD-r²SCAN": "under 1e-24", "HISS": "under 1e-24", "r²SCAN": "under 1e-24"}, "in_HSE06": {"coupling_eV_per_u½Å": 0.0073, "coupling_taken_at": "Ir_i(-2)", "Sommerfeld_factor_at_300_K": 41.0}}, "agreement_between_methods": {"the_level_lies": {"in the gap's upper half": "HSE06, DD-r²SCAN, HISS and r²SCAN"}, "the_lower_barrier_on_the_curves_is": {"the electron's": "HSE06, DD-r²SCAN, HISS and r²SCAN"}, "the_electron's_capture_is": {"not inverted": "HSE06, DD-r²SCAN, HISS and r²SCAN"}, "the_hole's_capture_is": {"inverted": "HSE06, DD-r²SCAN, HISS and r²SCAN"}, "range_of_λ_among_the_hybrids_as_percent_of_its_mean": 6}, "atoms_in_HSE06": {"orbital_that_takes_the_carrier": "By Löwdin's projections at x = 0.4 and one k-point, which can make like atoms differ, it has 47% on Ir1 (mostly s), 11% on N1 (mostly p), 6% on Si4 (mostly p) and 6% on N2 (mostly p), and 3% on the half of the atoms that is furthest from the defect.", "bonds_and_near_distances_that_change_most_Å_from_-1_to_-2": ["Si4–Ir1 3.256 → 2.449", "Si1–Ir1 2.463 → 3.090", "Si2–Ir1 2.463 → 3.089", "N1–Ir1 2.131 → 2.570", "N3–Ir1 2.940 → 2.570", "N2–Ir1 2.249 → 2.570"], "columns": "atom | place at x = 0, in Å from the defect's middle | move to x = 1, in Å | moments at x = 0 and 1, in μB | Bader charges likewise", "nearest_atoms": ["Ir1 | 0.00 0.00 0.00 | -0.40 0.37 0.00 | 0.00 0.34 | -0.84 -1.24", "N1 | 2.11 0.32 0.00 | 0.05 -0.22 0.00 | 0.00 0.06 | -2.25 -2.35", "N2 | -1.71 -1.46 0.00 | -0.21 -0.24 0.00 | 0.00 0.06 | -2.27 -2.34", "Si1 | 1.85 -0.75 -1.44 | 0.20 -0.05 -0.03 | 0.00 0.01 | 3.10 3.18", "Si2 | 1.85 -0.75 1.44 | 0.20 -0.05 0.04 | 0.00 0.01 | 3.10 3.18", "Si3 | 1.83 2.02 0.00 | -0.24 -0.23 0.00 | 0.00 0.04 | 3.17 3.04", "N3 | -1.43 2.57 0.00 | -0.01 0.16 0.00 | 0.00 0.06 | -2.38 -2.35", "Si4 | -2.86 1.56 0.00 | 0.23 -0.17 0.00 | 0.00 0.04 | 3.18 3.04"]}, "curves_in_HSE06": {"columns": "x | Q in u½Å | the cell's energy in eV above its own minimum, of Ir_i(-1) | of Ir_i(-2). Brackets mark a point that the curve leaves out, as one charge's electrons are changing their state there or before it, and a dash one that wasn't obtained.", "points": ["-0.65 | -5.86 | 2.641 | –", "-0.51 | -4.60 | 1.440 | –", "-0.36 | -3.27 | 0.634 | –", "-0.24 | -2.16 | 0.245 | (1.482)", "0.00 | 0.00 | 0.000 | (1.301)", "0.20 | 1.81 | 0.110 | 0.956", "0.40 | 3.62 | 0.357 | 0.585", "0.60 | 5.43 | 0.651 | 0.292", "0.80 | 7.25 | 0.944 | 0.095", "1.00 | 9.06 | 1.297 | 0.000", "1.27 | 11.48 | 2.203 | 0.373", "1.33 | 12.05 | 2.547 | 0.611", "1.47 | 13.31 | 3.588 | 1.430", "1.60 | 14.49 | 5.001 | 2.647"]}, "repeats": {"HSE06_in_84_sites_at_one_k_point": {"note": "A relaxation energy is a rough one, from an extended curve.", "level_above_valence_band_eV": 4.9, "distance_u½Å": 8.65, "relaxation_energies_eV": [1.48, 1.67], "barriers_eV": {"electron": 0.15, "hole": "over 2.5"}}, "HSE06_in_336_sites_at_one_k_point": {"level_above_valence_band_eV": 4.93, "distance_u½Å": 9.04, "relaxation_energies_eV": [1.47, 1.48], "barriers_eV": {"electron": 0.15, "hole": "over 2.5"}, "cross_sections_at_300_K_cm²": {"electron": 5.5e-21, "hole": "under 1e-24"}}}, "host_crystal": {"primitive_cell_Å": ["0.0000 0.0000 -2.9061", "3.8027 -6.5865 0.0000", "-7.6055 0.0000 0.0000"], "supercell_matrix": [[0, 2, 1], [0, 1, -1], [-4, -1, 0]], "nearest_image_Å": 13.2, "means_over_directions_in_r²SCAN": {"optical_permittivity": 4.02, "static_permittivity": 7.75, "mean_longitudinal_optical_phonon_meV": 130}, "masses_of_one_band_and_valley_in_HSE06": {"electron": {"density_of_states": 0.71, "harmonic_mean": 0.47}, "hole": {"density_of_states": 1.0, "harmonic_mean": 0.96}}}, "notes_on_the_results": {"notes_with_values_in_HSE06_unless_they_name_another_method": ["Ir_i(-2) is never the lowest charge (a negative U), by at least 0.51 eV: -1 and -3 are equal at 4.45 eV from the valence band's edge.", "In DD-r²SCAN the carrier changes its orbital on the defect between the minima. The curves keep to one orbital, so barriers beyond that change are less sure.", "In r²SCAN the bound on the hole's barrier holds only on this straight line. Two parabolas with the mean relaxation energy would cross at under half that height, so a bent path may be far lower."]}, "run_times": ["HSE06 relaxation and search for lower electronic states in our DFT code, 3 runs (169 atoms): 20 to 23 s each on one H200.", "HSE06 in our DFT code: both charges' relaxations, the points of both curves, and the searches for lower electronic states, 3 runs (85 to 337 atoms): 86 to 451 s each on one H200.", "HSE06 relaxation of the perfect supercell, and band edges in the primitive cell, in our DFT code, 3 runs (84 to 336 atoms): 14 to 27 s each on one H200.", "HSE06 electron–phonon couplings with the band edges in our DFT code, 2 runs (169 to 337 atoms): 103 to 313 s each on one H200.", "DD-r²SCAN in our DFT code: both charges' relaxations, the points of both curves, and the searches for lower electronic states (169 atoms): 225 s on one H200.", "DD-r²SCAN relaxation of the perfect supercell, and band edges in the primitive cell, in our DFT code (168 atoms): 15 s on one H200.", "HISS in our DFT code: both charges' relaxations, the points of both curves, and the searches for lower electronic states (169 atoms): 244 s on one H200.", "HISS relaxation of the perfect supercell, and band edges in the primitive cell, in our DFT code (168 atoms): 37 s on one H200.", "r²SCAN in our DFT code: both charges' relaxations, the points of both curves, and the searches for lower electronic states (169 atoms): 516 s on 32 vCPUs (AMD EPYC).", "r²SCAN relaxation of the perfect supercell, and band edges in the primitive cell, in our DFT code (168 atoms): 10 s on 32 vCPUs (AMD EPYC).", "two points in the RPA on HSE06's orbitals in our DFT code, in the small cell, 2 runs (85 atoms): 118 to 176 s each on one H200."]}